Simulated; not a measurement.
{"step": "H in the O vacancy + H on a nearby anion → the vacancy + H₂, in a cell of charge +2", "site": "a vacancy of O", "place": "2.4 Å into the amorphous InGaZnO₄ from interface 1, amorphous InGaZnO₄ under amorphous Al₂O₃", "stack": "amorphous Al₂O₃ on amorphous InGaZnO₄", "series": ["the reactions of one O vacancy (at O74, a vacancy of O) in a stack of amorphous Al₂O₃ on amorphous InGaZnO₄, by the reagent", "the step H in the O vacancy + H on a nearby anion → the vacancy + H₂, in a cell of charge +2, at the O vacancy of amorphous InGaZnO₄ in a stack of amorphous Al₂O₃ on amorphous InGaZnO₄, by its depth at interface 1, amorphous InGaZnO₄ under amorphous Al₂O₃", "H in the O vacancy + H on a nearby anion → the vacancy + H₂, in a cell of charge +2, at the vacancy that O74 leaves in a stack of amorphous Al₂O₃ on amorphous InGa₃Zn₂O₈, and in stacks made from the same glass, by the channel's share of In among In and Ga"], "model": "The clean cell has 270 atoms and is 11.0 × 11.0 Å in the plane. It repeats 14 Å of amorphous InGaZnO₄ and 11 Å of amorphous Al₂O₃, with no vacuum. The periodic stack has 14 Å of amorphous InGaZnO₄ and 11 Å of amorphous Al₂O₃, with two abrupt interfaces and no hydrogen. Both glasses were melted and quenched together, with walls to keep their cations from mixing, on the learned potential NEP89, and then annealed on the learned potential PET-MAD, while a restraint kept the layers from polarising along the normal. This one was chosen from 8 that r²SCAN relaxed, by their energies, gaps, built-in fields and odd coordinations. r²SCAN aged it by keeping whichever of 630 local disturbances lowered it, and relaxed its atoms and its period at a fixed area. The disorder of so small a cell leaves a built-in field of about 0.4 V/nm in the amorphous InGaZnO₄, in r²SCAN. It is one model of many possible local structures.", "method": "Plane-wave PAW DFT in our DFT code, with waves that fade out about a cutoff of 510 eV and end at 561, the one k-point (¼, ¼, ¼) and 0.01 eV of Gaussian smearing. A model of springs sketched routes for this step, with its possible partners and the sides from which they meet. A learned potential followed those, and proposed 4 routes. The meta-GGA r²SCAN took a single point at each one's top, and relaxed the ends of each, with all atoms free in a fixed lattice. It ran a climbing-image nudged elastic band of five inner images on 1 of them. The screened hybrid HSE06 then relaxed that route's ends and band again. The values in the double range-separated hybrid HISS are single points on HSE06's structures. A charge's periodic images are removed by this study's own solution of Komsa and Pasquarello's model for layered dielectrics. A band edge is the bulk's in the same functional, lined up by the potential in its layer. Every functional's start, top and end were solved with a search for lower electronic states. This is one step at one site of one model, and another mechanism can be lower. The energies have no vibrations, tunnelling or temperature.", "known_errors": "Against 10 measured activation energies of H₂'s reaction with dangling bonds and of the H's loss, with zero-point terms, HSE06 was 0.35 eV off on average (16% of their size). That missed our marks, but beat predicting no change between like cases. The others' mean misses were: HISS 0.36 eV (17%), r²SCAN 0.39 eV (18%). At the Si and Ge of a channel, its barriers counted from H₂ in the gas were on average 0.33 eV too low (21%), and its energies to free an H atom 0.48 eV too high (18%). Some of the measured barriers count from H₂ dissolved in the oxide, which could move that first error by 0.1 eV (6%) either way. Those are all in Si, SiGe, SiC or SiO₂, and no other material's, passivant's or step's energy was checked. In 162 cases drawn at random, a wider search from another seed found a top over 0.1 eV lower in r²SCAN for 11, by up to 1.05 eV (65% of its barrier). In 124 cases, VASP's r²SCAN barrier on the same structures differed by 0.01 eV on average (0.9%).", "notes": ["In r²SCAN another route's start, with the reactants placed otherwise, lies 0.51 eV under this one's, so the barrier from there is that much higher.", "The two paths differ in whether Ga6–O258 changes, so some of the functionals' spread may come from that."], "conventions": "The reaction energy is the end's less the start's. Each is this route's own local minimum, with the reactants or the products side by side, and their lowest form can lie well under it. Atoms keep their numbers in the clean stack, but for added ones and the site's own H, which follow those, and z runs across the layers. Each near atom is given in one periodic image, so a bond may cross the cell's edge. An IAO charge is an atom's charge in our DFT code's intrinsic atomic orbitals. This thin cell's gap is wider than the bulk's, so it can hold a carrier on atoms that it would leave in a thick layer.", "bonds_in_HSE06": {"broken": ["Ga1–O265", "Ga12–H271", "Zn44–H271", "O81–H272"], "formed": ["Ga1–O81", "Ga6–O258", "Zn44–O104", "H271–H272"]}, "barrier_eV": {"HSE06": 1.09, "HISS": 1.26, "r²SCAN": 0.91}, "reverse_barrier_eV": {"HSE06": 0.26, "HISS": 0.34, "r²SCAN": 0.2}, "reaction_energy_eV": {"HSE06": 0.83, "HISS": 0.92, "r²SCAN": 0.71}, "agreement_of_the_functionals": {"spread_of_the_barrier": "0.35 eV, or 32% of HSE06's barrier", "all_give_the_reaction_energy_one_sign": true}, "paths": {"HSE06": {"distance_along_it_angstrom": [0.0, 0.85, 1.74, 2.45, 3.27, 4.32, 5.6], "uncorrected_energy_eV": [0.0, 0.06, 0.22, 0.41, 1.06, 0.93, 0.8], "lengths_angstrom": {"Ga1–O81": [3.33, 3.1, 2.67, 2.11, 1.96, 1.92, 1.93], "Ga1–O265": [1.92, 1.93, 2.0, 2.55, 2.81, 2.77, 2.8], "Ga3–H271": [2.87, 2.79, 2.77, 2.81, 2.91, 3.14, 3.7], "Ga6–O258": [2.51, 2.55, 2.53, 2.46, 2.34, 2.21, 2.13], "Ga12–H271": [1.71, 1.66, 1.62, 1.62, 1.84, 2.13, 2.52], "Zn44–O104": [2.82, 2.23, 2.19, 2.17, 2.13, 2.11, 2.12], "Zn44–H271": [1.8, 2.18, 2.67, 2.92, 3.2, 2.64, 2.4], "O81–H272": [0.97, 0.97, 0.97, 0.98, 1.44, 2.02, 2.73], "H271–H272": [1.56, 1.6, 1.74, 1.65, 0.86, 0.76, 0.77]}}, "r²SCAN": {"distance_along_it_angstrom": [0.0, 0.84, 1.61, 2.31, 3.08, 4.14, 5.3], "uncorrected_energy_eV": [0.0, 0.07, 0.19, 0.33, 0.88, 0.79, 0.68], "lengths_angstrom": {"Ga1–O81": [3.23, 2.92, 2.5, 2.09, 1.95, 1.92, 1.93], "Ga1–O265": [1.92, 1.95, 2.05, 2.56, 2.75, 2.72, 2.75], "Ga3–H271": [2.89, 2.8, 2.81, 2.84, 2.93, 3.18, 3.7], "Ga12–H271": [1.7, 1.63, 1.61, 1.61, 1.84, 2.14, 2.5], "Zn44–O104": [2.66, 2.23, 2.2, 2.18, 2.13, 2.12, 2.13], "Zn44–H271": [1.8, 2.23, 2.66, 2.96, 3.14, 2.58, 2.41], "O81–H272": [0.97, 0.97, 0.97, 0.99, 1.5, 2.05, 2.73], "H271–H272": [1.62, 1.74, 1.83, 1.56, 0.84, 0.76, 0.77]}}}, "hydrogen's_vibrations_in_r²SCAN": {"moving_atoms_with_all_others_held": ["H271", "H272"], "harmonic_modes_per_cm": {"start": [738, 772, 821, 981, 1429, 3427], "top": [165, 438, 777, 998, 1148, 2813], "end": [336, 447, 497, 649, 788, 3956]}, "note": "The top's unstable mode needs atoms that are held here, so it isn't among these, and the top's zero-point term keeps a mode too many.", "zero_point_energy_to_add_eV": {"barrier": {"H": -0.113, "D": -0.08}, "reverse_barrier": {"H": -0.021, "D": -0.015}, "reaction_energy": {"H": -0.093, "D": -0.066}}}, "rates": {"about": "Estimates as (kT/h) exp(−barrier/kT), with any zero-point term above, and with no entropy or tunnelling. They are for atoms that already lie as at that end, so the supply of a reactant isn't in them. A barrier under 0.15 eV has none, nor has a path with no top between its ends, or an end that is held or that lies over a dip. The isotope ratio is from the harmonic partition functions of the modes above. An error of 0.1 eV is a factor of 18 at 125 °C, and of 6 at 400 °C.", "forward at 125 °C": {"log10_per_second": {"HSE06": 0.6, "HISS": -1.6, "r²SCAN": 2.8}, "spread_in_decades": 4.4, "rate_over_that_with_D_for_every_moving_H": 2.0}, "forward at 400 °C": {"log10_per_second": {"HSE06": 5.8, "HISS": 4.6, "r²SCAN": 7.2}, "spread_in_decades": 2.6, "rate_over_that_with_D_for_every_moving_H": 1.4}, "reverse at 125 °C": {"log10_per_second": {"HSE06": 9.9, "HISS": 8.9, "r²SCAN": 10.7}, "spread_in_decades": 1.8, "rate_over_that_with_D_for_every_moving_H": 1.3}, "reverse at 400 °C": {"log10_per_second": {"HSE06": 11.4, "HISS": 10.8, "r²SCAN": 11.8}, "spread_in_decades": 1.0, "rate_over_that_with_D_for_every_moving_H": 1.2}}, "electrons_in_HSE06": {"gap of amorphous InGaZnO₄, eV": 2.62, "start": {"iao_charges": {"H271": -0.31, "H272": 0.35, "Ga12": 0.97, "Zn44": 1.52, "Ga3": 1.01, "O81": -0.9}}, "top": {"iao_charges": {"H271": -0.17, "H272": 0.2, "Ga12": 1.1, "Zn44": 1.51, "Ga3": 1.03, "O81": -0.9}}, "end": {"iao_charges": {"H271": 0.11, "H272": -0.07, "Ga12": 1.15, "Zn44": 1.51, "Ga3": 1.01, "O81": -1.0}}}, "ends_in_HSE06": {"start": [{"atom": "H271", "bonds_angstrom": {"Ga12": 1.706, "Zn44": 1.803}, "bond_angles_degrees": [124.3]}, {"atom": "H272", "bonds_angstrom": {"O81": 0.971}}, {"atom": "Ga12", "bonds_angstrom": {"H271": 1.706, "O83": 1.868, "O259": 1.907, "O119": 1.924, "O268": 1.933}}, {"atom": "Zn44", "bonds_angstrom": {"H271": 1.803, "O193": 1.892, "O138": 2.011, "O264": 2.037}, "bond_angles_degrees": [86.0, 91.7, 93.8, 112.3, 135.8, 143.9]}, {"atom": "Ga3", "bonds_angstrom": {"O268": 1.779, "O266": 1.847, "O138": 1.872, "O103": 1.878}, "bond_angles_degrees": [90.4, 94.7, 106.6, 107.7, 125.2, 133.5]}, {"atom": "O81", "bonds_angstrom": {"H272": 0.971, "Ga10": 1.973, "Zn53": 2.006}, "bond_angles_degrees": [91.9, 99.8, 103.5]}], "end": [{"atom": "H271", "bonds_angstrom": {"H272": 0.767}}, {"atom": "H272", "bonds_angstrom": {"H271": 0.767}}, {"atom": "Ga12", "bonds_angstrom": {"O83": 1.821, "O268": 1.845, "O119": 1.852, "O259": 1.891}, "bond_angles_degrees": [81.6, 85.2, 99.6, 105.4, 120.6, 155.0]}, {"atom": "Zn44", "bonds_angstrom": {"O193": 1.89, "O138": 1.947, "O264": 2.112, "O104": 2.123}, "bond_angles_degrees": [87.3, 88.2, 92.6, 93.2, 156.6, 176.6]}, {"atom": "Ga3", "bonds_angstrom": {"O268": 1.792, "O266": 1.829, "O103": 1.869, "O138": 1.887}, "bond_angles_degrees": [91.5, 93.5, 103.4, 106.6, 127.6, 137.4]}, {"atom": "O81", "bonds_angstrom": {"Ga1": 1.932, "Zn53": 1.967, "Ga10": 1.981, "Zn41": 2.249}, "bond_angles_degrees": [81.9, 89.5, 99.8, 108.1, 120.4, 160.6]}]}, "near_atoms_in_HSE06_angstrom": {"start": {"H272": [0.26, 0.21, 0.05], "H271": [1.05, 0.37, 1.38], "O81": [0.04, 0.31, -0.89], "Zn53": [-0.56, 2.22, -0.91], "Ga10": [1.78, 0.78, -1.71], "Ga12": [0.01, -0.29, 2.56], "Zn41": [0.04, -2.0, -1.39], "O132": [1.97, -1.15, -1.88], "O253": [-0.04, 2.96, 0.79], "Ga1": [-1.64, -0.56, -3.63], "O268": [1.0, -1.95, 2.57], "O83": [-0.76, 1.34, 3.06], "O103": [1.06, -3.08, -0.14], "Ga3": [2.1, -2.3, 1.21], "O119": [-1.71, -1.15, 2.53], "O129": [1.14, 2.67, -1.82], "O104": [3.52, 0.86, -1.02], "Zn44": [2.76, 0.85, 1.69], "O248": [-0.43, -1.88, -3.29], "O138": [3.43, -0.98, 1.21], "O259": [0.82, -0.2, 4.28], "O193": [3.04, 2.7, 1.42], "Zn43": [3.87, 2.79, -0.29], "Al169": [-1.66, -2.48, 3.74], "Al168": [-0.33, 1.02, 4.83], "Al180": [1.38, -1.93, 4.46], "Ga6": [2.5, -4.25, -0.6], "O266": [3.28, -3.71, 1.14], "O264": [4.04, 0.75, 3.28], "Ga14": [4.43, -1.01, 2.97], "O265": [-2.51, -1.44, -5.1], "Zn47": [2.13, -4.82, 2.62], "O258": [1.78, -5.01, -2.88]}, "top, those over 0.1 Å from the start": {"H272": [0.0, 0.0, 0.0], "H271": [0.31, -0.09, 0.8], "O81": [-0.16, 0.36, -1.38], "Ga12": [-0.12, -0.4, 2.56], "Zn41": [0.1, -2.18, -1.43], "Ga1": [-1.29, -0.18, -2.89], "O268": [1.07, -1.87, 2.49], "O83": [-0.69, 1.3, 2.97], "O103": [1.11, -3.16, -0.17], "O119": [-1.79, -1.23, 2.6], "O104": [3.42, 0.94, -0.84], "Zn44": [3.32, 0.88, 1.29], "O248": [-0.39, -1.78, -3.26], "O138": [3.52, -1.04, 1.16], "Zn43": [3.8, 3.06, -0.32], "Al169": [-1.74, -2.57, 3.79], "Ga6": [2.54, -4.3, -0.68], "O264": [4.15, 0.73, 3.22], "O265": [-2.52, -1.33, -5.15]}, "end, those over 0.1 Å from the start": {"H272": [1.19, 0.47, 0.94], "H271": [1.0, 1.2, 1.11], "O81": [-0.15, 0.28, -1.43], "Ga12": [-0.16, -0.42, 2.67], "O132": [2.04, -1.13, -1.81], "Ga1": [-1.3, -0.17, -2.92], "O268": [1.08, -1.77, 2.41], "O83": [-0.68, 1.29, 2.98], "Ga3": [2.16, -2.32, 1.09], "O119": [-1.81, -1.25, 2.59], "O104": [3.44, 0.96, -0.87], "Zn44": [3.37, 0.88, 1.25], "O248": [-0.38, -1.78, -3.25], "O138": [3.56, -1.05, 1.11], "Zn43": [3.8, 3.08, -0.32], "Al169": [-1.76, -2.6, 3.77], "Ga6": [2.41, -4.3, -0.84], "O264": [4.15, 0.72, 3.2], "O265": [-2.52, -1.34, -5.15], "Zn47": [2.21, -4.82, 2.51], "O258": [1.83, -4.97, -2.77]}}, "run_times": ["r²SCAN relaxation in our DFT code (270 atoms): 71 s on 16 vCPUs (AMD EPYC).", "r²SCAN single point with a search for lower states in our DFT code, 4 runs (270 to 271 atoms): 135 to 433 s each on 16 vCPUs (AMD EPYC, Intel Xeon).", "sketches of the reaction's routes from a model of springs: 5 s on 2 vCPUs (AMD EPYC).", "searches for saddles and their ends with a learned potential, and not DFT (271 atoms): 102 s on one shared H100.", "r²SCAN single point in our DFT code, 4 runs (271 atoms): 63 to 102 s each on 16 vCPUs (AMD EPYC, Intel Xeon).", "r²SCAN relaxation of a reaction's end in our DFT code, 8 runs (271 atoms): 127 to 255 s each on 16 vCPUs (AMD EPYC).", "r²SCAN elastic band in our DFT code (271 atoms): 1,418 s on 16 vCPUs (AMD EPYC).", "HSE06 relaxation in our DFT code (270 atoms): 19 s on one H200.", "HSE06 single point with a search for lower states in our DFT code, 4 runs (270 to 271 atoms): 35 to 45 s each on one H200.", "HSE06 relaxation of a reaction's end in our DFT code, 2 runs (271 atoms): 21 to 22 s each on one H200.", "HSE06 elastic band in our DFT code (271 atoms): 120 s on one H200.", "HISS single point with a search for lower states in our DFT code, 3 runs (271 atoms): 65 to 84 s each on one H200.", "HISS single point with a search for lower states in our DFT code (270 atoms): 63 s on one H100.", "r²SCAN displacements of hydrogen in our DFT code, 3 runs (271 atoms): 277 to 435 s each on 16 vCPUs (AMD EPYC)."]}